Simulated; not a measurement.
{"film": "amorphous In–Ga–Zn oxide (In:Ga:Zn = 5:1:3)", "defect": "one added H", "series": "Added H atoms in amorphous In–Ga–Zn oxide (In:Ga:Zn = 5:1:3), from site to site", "method": "Plane-wave PAW DFT in our DFT code, at the one k-point (¼, ¼, ¼) and at the film's own fixed lattice. r²SCAN found the structures, with the middle of a smooth cutoff at 330 eV in the searches and then at 540 eV. HSE06, DD-PBE0 and HISS are single points at those structures, at 510 eV. DD-PBE0 has 1/ε∞ = 0.255 of exact exchange, by the film's calculated ε∞, and HISS is a double range-separated hybrid. An even number of electrons was relaxed without spin, and then tested for a lower magnetic state in r²SCAN, but in the hybrids only at saddles with a narrow gap. \"HSE06, relaxed\" is no single point, but has each structure converged again in HSE06. At each charge DFT relaxed starting structures about the site, and for a full shell that stayed there a learned potential proposed more. The lowest form at the site was taken, which needn't be the lowest in the cell. Where hops were searched, it then settled, step by step, into any lower minimum that it reaches with its electrons kept, either over less than 0.2 eV or, if that minimum is no hop away, by a way no higher than its lowest hop. Values are for the settled form unless they say otherwise. H was searched throughout one sphere, of radius 3.5 Å about an O, so its forms lie at different places. At +1 it's a hydroxyl. At −1 it was searched as H⁻ on metal, and separately as a hydroxyl beside two electrons that metals trap within 4.2 Å of the H, and a level takes the lower of those in each method unless it says otherwise. That second search mostly began by drawing two metals together as the O between them made way. It had no learned potential, hops or settling, so how fast its form arises is unknown, and charge 0 wasn't started from it. A hop moves an O or H by over 1.5 Å to another site, or changes what an H is bonded to. It keeps any trapped electrons at every minimum and saddle on its way, and in r²SCAN has a barrier back of at least 0.15 eV. Its barrier is r²SCAN's highest saddle over the start, with no zero-point energy or correction for images. Where it has several, those within 0.1 eV of that one were tested too, and some lower ones, as where its prefactor is large. Its rate adds the waiting time over any of them that lengthens the wait by a quarter or more in some method. An untested one may still be the slowest. A rate is along that one way, and counts no time in any minimum but the start. A hop's end may fall further. A single hop may be undone, so these aren't the activation energies of diffusion. Climbing-image nudged elastic bands (NEBs) ran towards the likeliest neighbouring minima. A saddle was sought at each hump, and any that converged was relaxed down both sides, until saddles, or NEBs with no hump, joined the two ends, or a few rounds had run. The lowest hops found are given, with each sort of end in turn. Rates are from harmonic transition-state theory with quantum modes and no thermal expansion, times Skodje and Truhlar's tunnelling factor for a parabolic barrier. A prefactor is one saddle's rate divided by exp(−barrier/kT), so it includes the zero-point energy, which the barrier leaves out. Every method's rate has r²SCAN's prefactor, in which any other mode within 15 cm⁻¹ of zero counts as 15. The modes are the whole cell's, at the lower cutoff. Structures and charges are r²SCAN's. In, Ga and Zn count as bonded to O within 2.65, 2.35 and 2.5 Å, and to H within 2.45, 2.2 and 2.25. A bond to O is broken or made if it passes that by 0.15 Å on both sides. Coordinates are in Å from the O, the vacant site, the H or the middle of two H.", "film's_making": "The film is modelled by 6 cubic, periodic and stoichiometric cells of 168 atoms, with no surface and no hydrogen of their own. A learned potential cooled each from a melt, at 10 K/ps from 1,900 to 700 K, at no pressure. 2 more of this film's cells were dropped for beginning to crystallise. r²SCAN relaxed the cells to zero pressure, though a cube keeps a shear stress of about 1 GPa, and aged them: it put a vacancy (neutral, and +2) or a proton at each O, or a hydride beside each metal atom, relaxed, undid that and relaxed again, and kept any form that was over 0.04 eV lower with no O–O or metal–metal bond. A wider search can still find lower ones. A sputtered or ALD film isn't made so, and its structure may differ.", "known_errors": "At 34 sites r²SCAN's search was repeated with twice the effort and another seed. Of their 50 lowest barriers, 37 stayed within 0.05 eV. The rest moved by a median of 24%, and three several-fold, mostly as the defect began in another form. At the full cutoff and with opposite finite differences, 12 hops' r²SCAN prefactors moved by 0.08 of a decade (root mean square; 20%), but the harmonic approximation itself wasn't tested. Converged again in cells eight times as large, in r²SCAN at the lower cutoff, 61 barriers moved by 0.10 eV (root mean square; 12% of their mean), and most where the defect rearranges the film widely. Nine more had saddles whose filled level lay over r²SCAN's conduction edge or within 0.3 eV of it, and at least four of those ionised. Even with their electrons kept at the defect, the nine fell by 25% on average (17% in HSE06 at those structures), and two by over 75%. At the same structures, 31 r²SCAN barriers differed in VASP by 0.05 eV (root mean square; 6%). Against the RPA at the same structures, 36 barriers of defects with H were on average 12% lower in r²SCAN, and 7 to 8% in HSE06 and DD-PBE0, while HISS's scattered by 12%. For 24 of bare vacancies, the root mean square difference was 5% in HSE06 and DD-PBE0, 10% in r²SCAN and 14% in HISS. ", "lab_check": "We found no measurement of single hops in a film, or of H⁻'s, so only H⁺'s long-range diffusion was tested. For H⁺ in crystalline In₂O₃, HSE06's diffusivity at 450 °C was 6 times the measured one, within our bar of 30 times, but its activation energy was 44% (0.21 eV) too high, which misses our bar of 25%. In amorphous InGaZnO₄, HSE06's diffusivity (a geometric mean of eight cells) was off from four measured ones by a factor of 12 (from the logarithms' root mean square), within the bar of 30, being about 12 times too low at 100 °C and 19 times too high at 400. Its activation energy was 54% (0.44 eV) over the slope through those four, which misses the bar of 25%, and the other methods' were 46 to 68% over. The search was widened after the first comparison, in which HSE06 had a factor of 14 and 61%. The four are from one study, by way of a later paper's figure, of films rich in H whose ratio we took to be 1:1:1, and don't lie on one line: deuterium's slope up to 200 °C is 0.89 eV, and H's from 300 °C is 1.29. In crystalline ZnO, where we set no bar as measured slopes disagree, HSE06's diffusivity at 300 °C was about 85 times two measured ones, which traps may lower. Models of films' anneals and transistors' drift that were built on like calculations have missed their tests against measurements.", "cell": {"atoms": "In40 Ga8 Zn24 O96", "side_Å": 12.89, "film's_density_g/cm³": 6.31}, "site": "cell 1, site 108, an O that was chosen at random, apart from its cell's others", "charges": [{"charge": "+1", "start": {"hydrogen_is": "a hydroxyl", "hydrogen": [{"nearest_O_Å": 0.966, "next_O_Å": 2.44, "between_those_O_Å": 2.77, "nearest_O's_metals": "In at 2.19 Å (6 O), In at 2.21 Å (6 O), In at 2.44 Å (6 O)", "Bader_charge_e": 0.55}]}, "search": "14 relaxations at neighbouring places, 31 NEBs and 38 saddles", "hops": [{"hop": "the proton moves to another O", "saddles_on_the_way": 1, "H_moves_Å": [2.95], "film's_change": {"furthest_move": "O by 0.82 Å", "move_over_0.5_Å": "4 O and 2 Zn", "bonds_broken": "2 In–O and 2 Zn–O", "bonds_made": "1 In–O and 3 Zn–O"}, "saddle": {"its_unstable_mode_moves_most": "H", "hydrogen": [{"nearest_O_Å": 1.189, "next_O_Å": 1.29, "between_those_O_Å": 2.47, "nearest_O's_metals": "Zn at 1.86 Å (3 O), Zn at 2.04 Å (4 O), Zn at 2.23 Å (5 O)", "Bader_charge_e": 0.6}], "atoms_within_3.5_Å_of_the_moving_H_xyz": "H 0.00 0.00 0.00; O 0.31 0.70 0.91; O -0.38 -0.61 -1.07; Zn 0.16 2.08 -0.58; Zn -1.18 0.59 2.00; O 1.88 1.35 -1.10; O 0.06 -2.51 0.87; In -1.70 -2.13 -0.33; Zn 2.54 0.85 0.83; O -1.65 1.94 -1.23; In 1.59 -0.38 -2.44; Ga 1.69 -2.55 -0.08; In -1.75 0.24 -2.58; O 2.89 -1.25 0.64; O 0.11 1.03 -3.30; O 1.55 -2.47 -1.89; Ga -0.17 -2.24 2.67", "imaginary_wavenumber_cm⁻¹": 927}, "end": {"hydrogen_is": "a hydroxyl", "hydrogen": [{"nearest_O_Å": 0.971, "next_O_Å": 2.57, "between_those_O_Å": 3.49, "nearest_O's_metals": "Zn at 1.96 Å (4 O), Zn at 2.12 Å (4 O), In at 2.39 Å (6 O)", "Bader_charge_e": 0.57}]}, "end_over_the_start_eV": {"r²SCAN": 0.18, "HSE06": 0.11, "DD-PBE0": 0.12, "HISS": 0.1, "HSE06, relaxed": 0.13}, "barrier_eV": {"r²SCAN": 0.67, "HSE06": 0.68, "DD-PBE0": 0.68, "HISS": 0.76, "HSE06, relaxed": 0.68}, "barrier's_range_across_methods": {"eV": 0.09, "percent_of_their_mean": 13}, "zero-point_change_eV": -0.11, "rates": {"100 °C": {"prefactor_THz": 150.0, "log10_of_the_rate_per_second": {"r²SCAN": 5.2, "HSE06": 5.0, "DD-PBE0": 4.9, "HISS": 3.9, "HSE06, relaxed": 5.0}, "range_in_decades": 1.3, "H's_rate_over_D's": 2.9}, "250 °C": {"prefactor_THz": 57.0, "log10_of_the_rate_per_second": {"r²SCAN": 7.3, "HSE06": 7.2, "DD-PBE0": 7.2, "HISS": 6.4, "HSE06, relaxed": 7.2}, "range_in_decades": 0.9, "H's_rate_over_D's": 2.4}, "400 °C": {"prefactor_THz": 33.0, "log10_of_the_rate_per_second": {"r²SCAN": 8.5, "HSE06": 8.4, "DD-PBE0": 8.4, "HISS": 7.8, "HSE06, relaxed": 8.4}, "range_in_decades": 0.7, "H's_rate_over_D's": 2.1}}}, {"hop": "the proton moves to another O", "saddles_on_the_way": 2, "H_moves_Å": [1.73], "film's_change": {"furthest_move": "Ga by 1.11 Å", "move_over_0.5_Å": "1 Ga", "bonds_broken": "1 Ga–O", "bonds_made": "1 Ga–O"}, "saddle": {"its_unstable_mode_moves_most": "H", "hydrogen": [{"nearest_O_Å": 1.171, "next_O_Å": 1.29, "between_those_O_Å": 2.37, "nearest_O's_metals": "Ga at 1.83 Å (4 O), In at 2.12 Å (6 O)", "Bader_charge_e": 0.62}], "atoms_within_3.5_Å_of_the_moving_H_xyz": "H 0.00 0.00 0.00; O -0.12 -0.79 0.85; O -0.38 0.48 -1.13; In -1.90 -0.98 -0.28; Ga -0.24 -0.86 2.68; O 1.55 -1.34 -2.02; In 1.48 0.82 -2.34; O 2.95 -0.17 0.58; Ga 2.50 -1.66 -0.54; O 0.45 2.61 1.59; Zn 0.05 3.08 -0.34; Zn -1.15 1.96 2.21; O 1.79 2.48 -0.91; In -1.82 1.42 -2.51; O -1.69 -2.44 -1.77; Zn 2.52 2.19 0.96", "imaginary_wavenumber_cm⁻¹": 1048}, "end": {"hydrogen_is": "a hydroxyl", "hydrogen": [{"nearest_O_Å": 0.972, "next_O_Å": 2.18, "between_those_O_Å": 2.69, "nearest_O's_metals": "Ga at 1.86 Å (4 O), In at 2.17 Å (6 O)", "Bader_charge_e": 0.61}]}, "end_over_the_start_eV": {"r²SCAN": 0.48, "HSE06": 0.45, "DD-PBE0": 0.45, "HISS": 0.44, "HSE06, relaxed": 0.44}, "barrier_eV": {"r²SCAN": 0.76, "HSE06": 0.71, "DD-PBE0": 0.72, "HISS": 0.75, "HSE06, relaxed": 0.7}, "barrier's_range_across_methods": {"eV": 0.06, "percent_of_their_mean": 9}, "zero-point_change_eV": -0.11, "other_saddles_that_slow_it": [{"over_r²SCAN's_highest_eV": {"r²SCAN": -0.26, "HSE06": -0.21, "DD-PBE0": -0.22, "HISS": -0.2}, "imaginary_wavenumber_cm⁻¹": 82, "zero-point_change_eV": -0.01, "prefactor_THz": {"100 °C": 9.6, "250 °C": 9.5, "400 °C": 9.4}}], "rates": {"100 °C": {"prefactor_THz": 2400.0, "log10_of_the_rate_per_second": {"r²SCAN": 5.0, "HSE06": 5.6, "DD-PBE0": 5.5, "HISS": 5.1, "HSE06, relaxed": 5.8}, "range_in_decades": 0.8, "H's_rate_over_D's": 4.9}, "250 °C": {"prefactor_THz": 680.0, "log10_of_the_rate_per_second": {"r²SCAN": 7.4, "HSE06": 7.7, "DD-PBE0": 7.7, "HISS": 7.4, "HSE06, relaxed": 7.9}, "range_in_decades": 0.5, "H's_rate_over_D's": 2.8}, "400 °C": {"prefactor_THz": 360.0, "log10_of_the_rate_per_second": {"r²SCAN": 8.7, "HSE06": 8.9, "DD-PBE0": 8.9, "HISS": 8.6, "HSE06, relaxed": 9.0}, "range_in_decades": 0.4, "H's_rate_over_D's": 2.0}}, "notes": ["Its rates, and H's over D's (in r²SCAN), count the other saddle given too, while the barrier and the prefactor beside them are those of r²SCAN's highest alone. A height over it is from single points at both saddles, as the search left them, with spin tested only at a narrow gap. Relaxed HSE06 takes HSE06's."]}, {"hop": "the proton moves to another O", "saddles_on_the_way": 2, "H_moves_Å": [4.22], "film's_change": {"furthest_move": "O by 0.49 Å", "bonds_broken": "1 In–O and 1 Zn–O", "bonds_made": "1 In–O and 1 Zn–O"}, "saddle": {"its_unstable_mode_moves_most": "H", "hydrogen": [{"nearest_O_Å": 0.964, "next_O_Å": 2.26, "between_those_O_Å": 2.8, "nearest_O's_metals": "Ga at 1.84 Å (4 O), Zn at 2.07 Å (4 O)", "Bader_charge_e": 0.54}], "atoms_within_3.5_Å_of_the_moving_H_xyz": "H 0.00 0.00 0.00; O 0.04 -0.78 0.56; Zn -1.61 -1.41 -0.52; O -1.66 1.44 0.54; Ga 0.18 -0.21 2.30; In 0.06 2.40 -0.28; O -1.02 -0.75 -2.26; O 0.33 1.79 -2.29; In 0.97 -0.17 -2.86; O 2.21 2.32 -0.12; O 3.01 -0.67 0.90; O 1.76 -2.26 -1.63; O 1.34 1.17 2.88; O -3.18 -1.18 0.49; Ga 3.11 -1.24 -0.83; O -1.45 0.17 3.12", "imaginary_wavenumber_cm⁻¹": 388}, "end": {"hydrogen_is": "a hydroxyl", "hydrogen": [{"nearest_O_Å": 1.003, "next_O_Å": 1.67, "between_those_O_Å": 2.63, "nearest_O's_metals": "Ga at 1.86 Å (4 O), Zn at 2.11 Å (4 O), In at 2.52 Å (6 O)", "Bader_charge_e": 0.62}]}, "end_over_the_start_eV": {"r²SCAN": 0.08, "HSE06": 0.02, "DD-PBE0": 0.02, "HISS": -0.01, "HSE06, relaxed": 0.02}, "barrier_eV": {"r²SCAN": 0.84, "HSE06": 0.78, "DD-PBE0": 0.78, "HISS": 0.72, "HSE06, relaxed": 0.78}, "barrier's_range_across_methods": {"eV": 0.12, "percent_of_their_mean": 16}, "zero-point_change_eV": 0.01, "rates": {"100 °C": {"prefactor_THz": 13.0, "log10_of_the_rate_per_second": {"r²SCAN": 1.8, "HSE06": 2.6, "DD-PBE0": 2.5, "HISS": 3.4, "HSE06, relaxed": 2.5}, "range_in_decades": 1.7, "H's_rate_over_D's": 1.4}, "250 °C": {"prefactor_THz": 14.0, "log10_of_the_rate_per_second": {"r²SCAN": 5.1, "HSE06": 5.6, "DD-PBE0": 5.6, "HISS": 6.2, "HSE06, relaxed": 5.6}, "range_in_decades": 1.2, "H's_rate_over_D's": 1.3}, "400 °C": {"prefactor_THz": 15.0, "log10_of_the_rate_per_second": {"r²SCAN": 6.9, "HSE06": 7.3, "DD-PBE0": 7.3, "HISS": 7.8, "HSE06, relaxed": 7.3}, "range_in_decades": 0.9, "H's_rate_over_D's": 1.3}}}]}, {"charge": "−1", "start": {"hydrogen_is": "H on metal", "hydrogen": [{"nearest_O_Å": 2.502, "its_metals": "Zn at 1.72 Å (4 O), In at 1.97 Å (5 O)", "Bader_charge_e": -0.45}]}, "search": "22 relaxations at neighbouring places, 14 NEBs and 21 saddles", "ionising": "It can give electrons to the conduction band, as it becomes a hydroxyl. In r²SCAN the lowest such way found has its top 0.81 eV over the start. That is only an upper bound, and has no rate, since the band lies well over its true edge at this k-point.", "hops": [{"hop": "H moves among the metals", "saddles_on_the_way": 1, "H_moves_Å": [3.87], "film's_change": {"furthest_move": "O by 1.19 Å", "move_over_0.5_Å": "1 O, 2 Zn and 1 In", "bonds_broken": "1 In–O and 3 Zn–O", "bonds_made": "3 In–O and 2 Zn–O"}, "saddle": {"its_unstable_mode_moves_most": "H", "hydrogen": [{"nearest_O_Å": 2.51, "its_metals": "Zn at 1.74 Å (4 O)", "Bader_charge_e": -0.46}], "atoms_within_3.5_Å_of_the_moving_H_xyz": "H 0.00 0.00 0.00; Zn 0.06 -0.77 1.56; Zn 0.81 0.76 -2.01; O -0.29 -2.45 0.44; O -1.20 1.51 -1.65; O 1.17 0.65 2.28; Zn -2.67 0.71 -0.93; O 1.36 2.43 -0.97; Ga -1.88 -2.25 -0.43; O 1.16 -1.32 -2.43; In 1.85 2.25 1.18; In 1.59 -2.67 -0.69; O -3.07 -0.91 -0.03; O 2.87 -1.41 0.41; O -1.63 -1.04 2.77", "imaginary_wavenumber_cm⁻¹": 132}, "end": {"hydrogen_is": "H on metal", "hydrogen": [{"nearest_O_Å": 2.453, "its_metals": "Zn at 1.65 Å (3 O), Zn at 1.70 Å (4 O)", "Bader_charge_e": -0.44}]}, "end_over_the_start_eV": {"r²SCAN": -0.69, "HSE06": -0.54, "DD-PBE0": -0.55, "HISS": -0.45, "HSE06, relaxed": -0.55}, "barrier_eV": {"r²SCAN": 0.53, "HSE06": 0.65, "DD-PBE0": 0.65, "HISS": 0.76, "HSE06, relaxed": 0.65}, "barrier's_range_across_methods": {"eV": 0.23, "percent_of_their_mean": 36}, "zero-point_change_eV": -0.1, "rates": {"100 °C": {"prefactor_THz": 1500.0, "log10_of_the_rate_per_second": {"HSE06": 6.5, "DD-PBE0": 6.4, "HISS": 4.9, "HSE06, relaxed": 6.4}, "range_in_decades": 1.6, "H's_rate_over_D's": 1.4}, "250 °C": {"prefactor_THz": 980.0, "log10_of_the_rate_per_second": {"HSE06": 8.8, "DD-PBE0": 8.8, "HISS": 7.6, "HSE06, relaxed": 8.8}, "range_in_decades": 1.1, "H's_rate_over_D's": 1.3}, "400 °C": {"prefactor_THz": 810.0, "log10_of_the_rate_per_second": {"HSE06": 10.1, "DD-PBE0": 10.1, "HISS": 9.2, "HSE06, relaxed": 10.1}, "range_in_decades": 0.9, "H's_rate_over_D's": 1.2}}, "notes": ["At the saddle, in r²SCAN, the highest filled level lies over the conduction edge or within 0.3 eV of it, so in a larger cell the band may take its electrons."]}, {"hop": "H moves among the metals", "saddles_on_the_way": 1, "H_moves_Å": [3.53], "film's_change": {"furthest_move": "O by 1.23 Å", "move_over_0.5_Å": "4 O, 4 Zn and 1 In", "bonds_broken": "4 In–O and 3 Zn–O", "bonds_made": "2 In–O and 3 Zn–O"}, "saddle": {"its_unstable_mode_moves_most": "H", "hydrogen": [{"nearest_O_Å": 2.507, "its_metals": "In at 2.01 Å (5 O), Zn at 2.22 Å (4 O)", "Bader_charge_e": -0.45}], "atoms_within_3.5_Å_of_the_moving_H_xyz": "H 0.00 0.00 0.00; In -1.41 0.62 1.30; Zn 1.42 1.17 1.24; In 1.20 0.48 -2.08; O 0.58 -0.11 2.44; O -2.13 1.19 -0.64; O -0.65 -0.44 -2.45; O -0.20 2.40 1.03; O 2.55 0.68 -0.25; O 1.68 -1.84 -1.62; Zn 0.95 -2.92 -0.10; Zn -2.55 -0.49 -1.68; O -0.51 -2.87 1.13; In -0.89 3.00 -0.92", "imaginary_wavenumber_cm⁻¹": 174}, "end": {"hydrogen_is": "H on metal", "hydrogen": [{"nearest_O_Å": 2.508, "its_metals": "In at 1.76 Å (4 O), Zn at 1.99 Å (4 O)", "Bader_charge_e": -0.39}]}, "end_over_the_start_eV": {"r²SCAN": -0.12, "HSE06": -0.12, "DD-PBE0": -0.13, "HISS": -0.16, "HSE06, relaxed": -0.2}, "barrier_eV": {"r²SCAN": 0.68, "HSE06": 0.76, "DD-PBE0": 0.76, "HISS": 0.87, "HSE06, relaxed": 0.77}, "barrier's_range_across_methods": {"eV": 0.19, "percent_of_their_mean": 25}, "zero-point_change_eV": -0.09, "rates": {"100 °C": {"prefactor_THz": 600.0, "log10_of_the_rate_per_second": {"r²SCAN": 5.6, "HSE06": 4.5, "DD-PBE0": 4.5, "HISS": 3.1, "HSE06, relaxed": 4.4}, "range_in_decades": 2.5, "H's_rate_over_D's": 1.5}, "250 °C": {"prefactor_THz": 410.0, "log10_of_the_rate_per_second": {"r²SCAN": 8.1, "HSE06": 7.3, "DD-PBE0": 7.3, "HISS": 6.3, "HSE06, relaxed": 7.2}, "range_in_decades": 1.8, "H's_rate_over_D's": 1.3}, "400 °C": {"prefactor_THz": 350.0, "log10_of_the_rate_per_second": {"r²SCAN": 9.5, "HSE06": 8.8, "DD-PBE0": 8.8, "HISS": 8.0, "HSE06, relaxed": 8.8}, "range_in_decades": 1.4, "H's_rate_over_D's": 1.3}}}]}], "note_on_the_runs": "A run of rough relaxations has up to four, with the time of all and the steps of the longest.", "run_times": ["rough r²SCAN relaxations of a search, in our DFT code, 10 runs (169 atoms): 136 to 655 s each on 8 vCPUs (AMD EPYC).", "rough r²SCAN bands, with their saddles and descents, in our DFT code, 45 runs (169 atoms): 155 to 2,284 s each on 8 vCPUs (AMD EPYC).", "r²SCAN saddle search and single point, in our DFT code, 6 runs (169 atoms): 284 to 508 s each on 8 vCPUs (AMD EPYC).", "single points in HSE06, DD-PBE0, HISS, with the search for lower states, in our DFT code, 10 runs (169 atoms): 39 to 108 s each on one H200.", "HSE06 saddle search and single point, in our DFT code, 5 runs (169 atoms): 27 to 35 s each on one H200.", "r²SCAN relaxation and single point, in our DFT code, 5 runs (169 atoms): 199 to 284 s each on 8 vCPUs (AMD EPYC).", "HSE06 relaxation and single point, in our DFT code, 5 runs (169 atoms): 21 to 34 s each on one H200.", "the whole cell's rough r²SCAN force constants, by finite differences, in our DFT code, 7 runs (169 atoms): 186 to 228 s each on one H200.", "the whole cell's rough r²SCAN force constants, by finite differences, in our DFT code (169 atoms): 194 s on one H100.", "single points in r²SCAN, HSE06, DD-PBE0, HISS, with the search for lower states, in our DFT code, 2 runs (169 atoms): 46 to 57 s each on one H100."]}